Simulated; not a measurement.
{"formula": "C10H14N8O2", "space_group": "P-1", "property": "refractive index and optical absorption", "method": {"name": "r²SCAN+rVV10 by independent particles, moved to HSE06's gap, without excitons, local fields, phonons or spin–orbit coupling", "program": "dft", "known_error": "In our tests on three crystals of molecules or rare-gas atoms the refractive index was 6 to 9% too high, partly because their relaxed cells are denser than the measured ones."}, "notes": ["Local fields, which are strong in a molecule or a molecular ion, would lower the index most along its bonds, and can halve the birefringence, though they hardly changed a carbonate's.", "The onsets rest on HSE06's gap, which is too narrow in such crystals, and leave out excitons, which lower a real edge and so take back much of that error, or reverse it. In our two tests, that gap lay 0.3 and 0.4 eV above the measured edge of absorption.", "Coordinates of k are in the reciprocal axes of the conventional cell."], "caution": "The crystal's structure or ground state is in some doubt; see the notes after the results.", "values": {"refractive_index_at_long_wavelengths": 1.93, "electronic_permittivity": 3.71, "refractive_index_at_589_nm": 2.14, "refractive_index_at_589_nm_by_polarisation": {"at 30° from b": 1.56, "at 27° from a": 1.98, "at 44° from c": 2.71}, "birefringence_at_long_wavelengths": 0.726, "birefringence_at_589_nm": 1.152, "abbe_number": null, "onset_of_direct_absorption_at_1_per_μm_eV": 2.64, "onset_above_band_gap_eV": 0.4, "onset_of_direct_absorption_at_10_per_μm_eV": 2.66, "direct_absorption_at_589_nm_per_μm": 0, "efficiency_of_an_ideal_solar_cell_0.5_μm_thick_by_direct_absorption_percent": 7.8}, "structure": {"cell": {"a": 5.927, "b": 7.199, "c": 7.406, "alpha": 103.78, "beta": 107.81, "gamma": 97.53}, "sites": [["C", "2i", 0.0346, 0.1679, 0.257], ["C", "2i", 0.0564, 0.7375, 0.4052], ["C", "2i", 0.1152, 0.6767, 0.2223], ["C", "2i", 0.1824, 0.9148, 0.7306], ["C", "2i", 0.2045, 0.2976, 0.4298], ["H", "2i", 0.074, 0.1351, 0.1213], ["H", "2i", 0.3228, 0.0204, 0.8588], ["H", "2i", 0.3815, 0.3616, 0.431], ["H", "2i", 0.3398, 0.3901, 0.0325], ["H", "2i", 0.3755, 0.7282, 0.0998], ["H", "2i", 0.4338, 0.8819, 0.3398], ["H", "2i", 0.3984, 0.5621, 0.813], ["O", "2i", 0.4678, 0.3286, 0.0947], ["N", "2i", 0.0403, 0.4712, 0.9222], ["N", "2i", 0.1598, 0.3488, 0.5981], ["N", "2i", 0.228, 0.8708, 0.5611], ["N", "2i", 0.3239, 0.7708, 0.2201]], "relaxed_in": "r²SCAN+rVV10", "starting_structure": "a measured one from the Crystallography Open Database"}, "ground_state": {"method": "r²SCAN+rVV10", "program": "dft", "energy_above_hull_meV_per_atom": 188, "magnetic_order": "none"}, "notes_on_the_results": {"notes": ["Every transition is moved up by 0.73 eV, which makes the least direct gap 2.64 eV, as in HSE06. The band gap in HSE06 is 2.24 eV, and without phonons nothing is absorbed between the two.", "The transition across r²SCAN+rVV10's least direct gap, at a point near k = (−0.53, 0.39, 0.21), is weak: its Kane energy 2|p|²/m is 0.76 eV, as a mean over polarisations. No transition at that point up to 3.0 eV higher has a mean Kane energy of 1 eV. But absorption is strong just above that gap, so the transition across the least direct gap doesn't describe the edge.", "Some polarisation reaches 1 per μm at 2.64 eV, and at 2.74 eV all of them do, a spread of 0.10 eV. The first polarisation lies at 53° from c and the last at 25° from a, 84° apart.", "Up to 10 eV, the mean ε₂, smoothed by 0.1 eV, has 5 peaks, of which the lowest in energy and the most prominent are 6.8 at 2.8 eV, 0.88 at 3.7 eV, 3.8 at 5.8 eV and 3.0 at 7.0 eV.", "The mean index rises by 0.5259 from 656 to 486 nm, for an Abbe number of 2.2, which doesn't count, since the crystal absorbs at or near those wavelengths.", "Sunlight (AM1.5G) offers 10.0 mA/cm² above the band gap of 2.24 eV, of which a film 500 nm thick on a mirror, with no reflection at its front, absorbs 4.4 by direct transitions. With only the radiative loss of a perfect absorber with that gap, a film's efficiency would be 7.8%. With so indirect a gap a real film also absorbs with a phonon's help, as silicon does, and could be far more efficient.", "The remaining notes are on the crystal's structure and ground state.", "Its volume ends 8% smaller than in the measured structure from which it began. The calculation leaves out thermal and zero-point expansion.", "In our tests on crystals of molecules, so narrow a gap in r²SCAN+rVV10 was typically 25 to 40% narrower than HSE06's, which may itself be too narrow."]}, "run_times": {"this_property": ["HSE06 single point with band energies (34 atoms, 36 k-points, bands at 7 k-points): 30 s on 16 vCPUs (AMD EPYC).", "r²SCAN+rVV10 single point with independent-particle optics (34 atoms, 72 k-points, 36-point k-mesh for the optics, 128 bands, k·p interpolation between the k-points): 23 s on 16 vCPUs (AMD EPYC).", "r²SCAN+rVV10 single point with independent-particle optics (34 atoms, 72 k-points, 1 k-point for the optics, 43 empty bands): 18 s on 16 vCPUs (AMD EPYC).", "Together these used 19 vCPU-minutes."]}}